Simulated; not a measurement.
{"property": "adsorption energy", "adsorbate": "NEt3", "adsorbate_name": "triethylamine", "adsorbate_formula": "C6H15N", "surface": "bare Ru(0001)", "series": ["Adsorption of NEt3 on the close-packed faces of bare metals, changing the metal", "Adsorption of NEt3 on the metals, nitrides and oxides that meet in selective deposition, changing the surface", "Adsorption of NEt3 on Ru(0001), changing how the surface is ended"], "definition": "The energy of the slab with one adsorbate, less those of the relaxed clean slab and the free adsorbate, so that a negative one means binding. It has no zero-point, thermal or spin–orbit term.", "method": "Plane-wave PAW DFT, with a dipole correction and Gaussian smearing of 0.2 eV, extrapolated to none. r²SCAN+rVV10 relaxed the slabs at a cutoff of 570 eV with a shifted 2×2 mesh, and their energies are single points with a shifted 3×3 mesh. rev-vdW-DF2 and vdW-DF2 each relaxed the lowest structure and its references again, with no search of its own (so a looser form may be lower in it) and with the slab scaled to its own lattice, at 510 eV (570 for vdW-DF2). The free adsorbate is in a box, at Γ with 0.01 eV of smearing, relaxed from a conformer that the learned potential OrbMol chose. The DFT code's cutoffs are the middle of a smooth edge, and its single points have its search for lower electronic states. The slab's runs have no spin.", "slab": "The slab was cut from the bulk crystal, with 4 atomic layers. The lowest 2 are held at the bulk's places. Its cell has 64 Ru, and one adsorbate on one side, which is 0.99 per nm².", "search": "The learned potential PET-MAD with D3 and another learned potential proposed poses from 240 starts and 48 further moves. DFT took a few steps in 10 trials, and went on to relax 4. The search was for the whole molecule, and didn't look for its reactions, whose products may lie much lower. Starts were put in contact, so a barrier may lie between the gas and a structure here.", "known_errors": "Against 16 measured energies of NH₃ and small organic molecules on Cu, Ag, Au and Pt, r²SCAN+rVV10 failed our check. It missed them by 0.22 eV on average (31% of their mean), always binding too strongly, and changes between like cases by 0.22 eV (42%). The other methods' errors in the energies were 11% in rev-vdW-DF2, 34% in vdW-DF2 and 55% in RPBE (4 cases). Against the RPA on its own structures, on Cu, Ru, Mo and TiN, r²SCAN+rVV10 bound molecules more strongly by 0.42 eV on average (44%, in 38 cases), and atoms and radicals by 0.45 eV (12%, in 17). rev-vdW-DF2 did so by 21% and 13%. In 70 random cases, two searches that were at least as thorough as this one differed by over 0.05 eV in five (by up to 1.2 eV, or about 50%), and in a sixth only one of them found a minimum with the molecule whole. So a lower structure is missed in a few per cent or more. In 25 cases, 1.3 to 2 times the area moved the energy by 0.02 eV on average (1%), and 0.19 at most. On ten metallic faces two more held layers moved CO's and O's energies by 0.06 eV on average (2%), and by 0.13 at most.", "adsorption_energy_eV": {"r²SCAN+rVV10": -1.55, "rev-vdW-DF2": -1.23, "vdW-DF2": -0.75}, "agreement": "The 3 functionals agree on the sign. They span 0.80 eV, or 52% of r²SCAN+rVV10's value.", "log10_of_the_desorption_rate_per_s": {"about": "Only an estimate, which takes the binding energy for the barrier. Its prefactor of 1e16 per second is assumed, and could be off by two or three powers of ten. Each 0.1 eV of error in the energy is about another, and r²SCAN+rVV10 mostly binds too strongly, so the true rate is probably higher, and may lie outside the range. A reaction may come first.", "150 °C": {"r²SCAN+rVV10": -2, "range_over_the_functionals": [-2, 7]}, "300 °C": {"r²SCAN+rVV10": 2, "range_over_the_functionals": [2, 9]}}, "in_r²SCAN+rVV10": {"geometry": {"about": "A bond here is a distance within 0.4 Å of the sum of two covalent radii, or 0.3 Å with H.", "binding": "Its N is bonded to 1 Ru of the surface; 1 of its H is bonded to 1 Ru of the surface.", "bonds_to_the_surface": {"adsorbate N (which had bonds to 3 C) to surface Ru": {"ang": [2.38], "bond_index_ICOBI": [0.27]}, "adsorbate H (which had bonds to 1 C) to surface Ru": {"ang": [2.04], "bond_index_ICOBI": [0.06]}}, "height_of_its_lowest_N_over_the_outermost_Ru_ang": 2.47, "its_most_changed_bonds_free_and_adsorbed_ang": {"C–N": [[1.462, 1.494], [1.461, 1.49], [1.461, 1.489]], "C–H": [[1.091, 1.115], [1.091, 1.107], [1.091, 1.103], [1.091, 1.102]], "C–C": [[1.52, 1.51], [1.52, 1.512], [1.519, 1.525]]}, "angles_free_and_adsorbed_deg": {"at its bonded N": [[111.1, 111.1, 111.1], [107.9, 108.3, 111.3]]}, "largest_move_in_the_slab_but_for_H_ang": {"Ru": 0.1}, "shortest_distance_to_its_periodic_images_ang": 5.21}, "parts_of_the_energy_eV": {"straining_the_slab": 0.1, "straining_the_adsorbate": 0.28, "between_its_periodic_images_without_the_slab": -0.01, "joining_the_two_in_those_shapes": -1.92}, "rVV10's_term_within_the_whole_eV": -0.78, "bader_charges_e": {"net_on_the_adsorbate's_atoms": 0.06, "at_its_closest_bonds_before_and_after": {"adsorbate N (which had bonds to 3 C)": [-1.02, -0.98], "adsorbate H (which had bonds to 1 C)": [-0.01, -0.03], "surface Ru": [-0.06, 0.09]}}, "dipole_of_the_free_adsorbate_debye": 0.47, "work_function_clean_and_covered_eV": [5.15, 3.48], "d_band_centre_of_the_clean_site_from_the_fermi_level_eV": {"Ru": -1.59}, "other_relaxed_structures": [{"binding": "Its N is bonded to 1 Ru of the surface.", "closest_bonds": ["adsorbate N (which had bonds to 3 C) to surface Ru, 2.40 Å"], "energy_from_the_same_zero_eV": -1.52}, {"binding": "3 of its H are each bonded to 1 Ru of the surface.", "closest_bonds": ["adsorbate H (which had bonds to 1 C) to surface Ru, 2.03 Å", "adsorbate H (which had bonds to 1 C) to surface Ru, 2.03 Å"], "energy_from_the_same_zero_eV": -1.43}], "structure": {"about": "In Å, from the slab's nearest atom, with z along the outward normal.", "cell_ang": [[10.788, 0.0, 0.0], [-5.394, 9.343, 0.0], [0.0, 0.0, 27.0]], "adsorbate": ["C -3.71 2.43 3.10", "C -2.37 1.73 3.15", "N -1.25 2.45 2.47", "C -1.23 3.90 2.82", "C -1.14 4.27 4.30", "C 0.04 1.85 2.94", "C 0.10 0.34 2.87", "H -3.77 3.30 3.76", "H -4.50 1.73 3.37", "H -3.95 2.82 2.09", "H -2.09 1.56 4.20", "H -2.45 0.75 2.67", "H -2.13 4.35 2.39", "H -0.37 4.34 2.29", "H -1.91 3.79 4.90", "H -1.28 5.35 4.37", "H -0.17 4.05 4.73", "H 0.22 2.16 3.97", "H 0.84 2.31 2.33", "H 1.14 0.01 2.84", "H -0.44 -0.08 1.99", "H -0.39 -0.14 3.72"], "nearest_atoms_of_the_slab": ["Ru 0.00 0.00 0.00", "Ru -4.07 2.35 0.00", "Ru 0.01 4.71 -0.01", "Ru -1.36 2.35 0.10", "Ru 1.37 2.37 -0.01", "Ru -2.72 4.72 -0.02", "Ru -2.73 -0.01 -0.01", "Ru -1.36 -2.33 -0.01", "Ru -5.41 4.70 -0.01", "Ru 2.71 0.02 -0.01", "Ru 1.35 -2.33 -0.01", "Ru -6.76 2.35 0.00", "Ru -1.36 7.04 -0.01", "Ru -5.40 0.01 0.00", "Ru 2.69 4.69 0.00"]}}, "as_the_other_functionals_relaxed_it": {"rev-vdW-DF2": {"lattice_longer_by_percent": 0.5, "binding": "Its N is bonded to 1 Ru of the surface.", "bond_from_its_N_to_Ru_ang": 2.41}, "vdW-DF2": {"lattice_longer_by_percent": 3.6, "binding": "Its N is near enough to the surface's Ru for a long or partial bond.", "distance_from_its_N_to_Ru_ang": 2.79}}, "orbital_levels_from_the_vacuum_eV": {"about": "An empty level within 1.2 eV of the vacuum is left out.", "r²SCAN+rVV10": {"free_adsorbate": {"highest_filled": -5.05}}}, "runs_below": "They are those on the slab with its adsorbate, and any that ran out of memory. The references' had like inputs, and are left out with their warnings. The first steps were stopped after six on purpose, which the DFT code can call a failure.", "run_times": ["relaxations with a learned potential, and not DFT (86 atoms): 26 s on one shared H100.", "search for poses with the learned potential PET-MAD-S 1.6.0 and D3 (86 atoms): 1,002 s on 16 vCPUs (AMD EPYC).", "r²SCAN+rVV10 first steps from several poses in the DFT code, 3 runs (86 atoms): 558 to 915 s each on 8 vCPUs (AMD EPYC).", "r²SCAN+rVV10 relaxation, 4 runs (86 atoms): 107 to 399 s each on 8 vCPUs (AMD EPYC).", "r²SCAN+rVV10 single point, 3 runs (86 atoms): 397 to 850 s each on 8 vCPUs (AMD EPYC).", "rev-vdW-DF2 relaxation (86 atoms): 301 s on 8 vCPUs (AMD EPYC).", "rev-vdW-DF2 single point (86 atoms): 114 s on 8 vCPUs (AMD EPYC).", "vdW-DF2 relaxation (86 atoms): 240 s on 8 vCPUs (AMD EPYC).", "vdW-DF2 single point (86 atoms): 113 s on 8 vCPUs (AMD EPYC)."]}